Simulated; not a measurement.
{"material": "amorphous SiO₂/largely crystalline HfO₂ with an oxide layer of 50% Bi and 50% Zr", "family": "dipole layers between amorphous silica and largely crystalline hafnia", "design": {"dopant": "Bi", "codopant": "Zr", "share": 50}, "added_cations_1e14_per_cm2": {"Bi": 3.63, "Zr": 3.63}, "method": "Learned potentials made this structure. NEP89 quenched the two films, and PET-MAD relaxed them, and then, with every mass set to 25 u, melted the middle of the stack at 5000 K, held it at 3200 K for 4.5 ps, cooled it to 1400 K in 9 ps and then to 100 K, and relaxed it. r²SCAN at 500 eV (PAW, Γ point, dipole correction) then relaxed it for up to 12 steps, towards 0.12 eV/Å. Atoms tagged 0 stayed where the potentials put them, and those tagged 2 moved as one body. The undoped stacks' and crystalline oxides' values were calculated beforehand in the DFT code, with the same PAW files. A threshold shift is the vacuum step of a blank, which is the same stack with a layer of HfO₂, less this stack's.", "check_against_measurements": "This method missed its check: for six elements, differences between mean shifts were 0.32 V off, where 0.25 was allowed and predicting no change gives 0.44. That supports a large change's direction, and not its size. The other quantities are unchecked. No measured shift was compared for Bi. No measured shift was compared for Zr.", "limits": "There is no silicon channel, gate metal or fixed charge, and the layer was put at the interface by hand. The potentials have no explicit long-range electrostatics. PET-MAD's energies favour large dipoles more than r²SCAN's do, so it probably exaggerates differences between layers. The slab's free faces can set its gap. The melt's height is fixed by an assumed volume for each oxide, which the added thickness mostly repeats.", "note": "This is one small glass. Its step scatters from glass to glass by 0.6 to 1.2 V, depending on the layer, so only the mean of many is a prediction. A state's shares are as the DFT code divides it among the atoms, and another division would give other shares.", "zero_of_the_shifts": "The blank only adds HfO₂ to HfO₂, which should shift nothing, yet its vacuum step lies 0.26 ± 0.05 V from that of the stack with no layer, for an unknown cause. So the zero of these shifts is unsure by about that much, and those from the blank were mostly more negative than the measured ones.", "threshold_shift_of_all_cells_V": {"mean": -0.333, "standard_error": 0.068, "cells": 127, "mean_from_the_stack_with_no_layer": -0.069}, "r2SCAN": {"vacuum_step_hafnia_less_silica_eV": -0.478, "slab_gap_eV": 4.119, "highest_filled_state_shares": {"O": 0.94, "Si": 0.0, "Hf": 0.04, "Zr": 0.0, "Bi": 0.01}, "lowest_empty_state_shares": {"O": 0.41, "Si": 0.01, "Hf": 0.15, "Zr": 0.14, "Bi": 0.28}, "threshold_shift_V": 0.024, "largest_force_left_eV_per_angstrom": 0.1, "dopants": {"Bi": {"effective_coordination_number": 3.46, "oxygen_bond_angstrom": 2.167, "share_of_its_oxygens_on_Si": 0.17, "share_of_its_oxygens_on_Hf": 0.58}, "Zr": {"effective_coordination_number": 4.94, "oxygen_bond_angstrom": 2.051, "share_of_its_oxygens_on_Si": 0.32, "share_of_its_oxygens_on_Hf": 0.64}}, "Si_O_Si_bridges": 43, "oxygens_on_one_Si": 10, "O_O_bonds": 0}, "structure_from_the_learned_potentials": {"cell_angstrom": [10.5, 10.5, 30.0], "elements": "O O Si Si Si O O O Si O O Si O O Si O Si O Si Si O O O O O Si O Si O O O O Si O Si Si O O Si O O O O Si O O O O O O Si O O Si O O O O O O Si O Si O Si Si O O O Si Si O O O O O O O Hf O O Hf O Hf O Hf Hf O Hf O Hf Hf O O Hf O O O Hf O O O O O O Hf O O Hf O O Hf O O Hf O Hf O Hf O Hf Hf Hf O Hf O Hf O O O Hf O O O O O O O O O Hf O O Hf Zr Zr O O O O O Bi O O O O Zr Bi Bi Zr O O O O Bi O", "tags": "1110001110011001101110100001111000000010001001111010111100111110101110002211112111212211122112112221222112211121111121111221221112121211221111121111111111111111111111", "positions_angstrom": [[3.743, 1.295, 10.316], [9.51, 0.465, 11.127], [0.695, 5.882, 11.302], [5.177, 0.056, 7.081], [10.236, 8.836, 7.467], [8.065, 0.122, 8.78], [1.502, 6.107, 12.708], [2.068, 9.931, 10.566], [5.465, 10.116, 12.562], [1.141, 4.42, 7.861], [4.697, 5.555, 5.901], [1.207, 2.946, 11.676], [6.066, 0.374, 13.858], [2.021, 5.082, 5.496], [1.091, 3.98, 6.294], [3.233, 7.82, 11.873], [2.976, 6.722, 13.039], [6.965, 6.523, 7.044], [9.01, 9.935, 9.955], [4.781, 3.912, 9.426], [1.458, 6.253, 9.918], [5.476, 10.496, 8.644], [8.066, 6.67, 9.458], [4.266, 1.364, 6.682], [8.49, 2.088, 7.052], [3.159, 6.142, 6.026], [2.283, 10.496, 5.711], [5.273, 1.022, 9.875], [8.342, 2.078, 12.94], [1.267, 2.025, 10.366], [4.07, 5.542, 12.912], [9.384, 10.019, 6.671], [2.674, 8.983, 6.224], [4.204, 9.258, 6.802], [2.622, 1.268, 6.694], [8.585, 3.684, 6.708], [8.774, 4.814, 7.888], [2.877, 6.382, 7.614], [2.272, 0.884, 9.85], [6.706, 0.15, 6.475], [2.934, 7.616, 5.343], [1.292, 8.655, 7.056], [9.658, 0.003, 13.893], [8.154, 0.487, 7.202], [1.854, 2.555, 6.116], [8.252, 8.793, 10.828], [3.204, 4.343, 9.249], [3.822, 10.247, 12.6], [5.03, 4.224, 10.995], [9.471, 7.399, 7.274], [4.162, 4.024, 12.337], [7.084, 4.106, 6.117], [3.233, 7.247, 14.546], [9.582, 1.069, 12.663], [5.986, 0.442, 11.217], [9.545, 8.784, 16.16], [10.009, 3.853, 5.862], [5.543, 4.683, 8.264], [1.41, 9.169, 13.022], [7.558, 6.404, 12.081], [8.385, 7.179, 10.951], [4.992, 3.137, 13.37], [2.619, 9.332, 11.986], [2.164, 1.002, 8.254], [2.834, 7.075, 16.165], [2.068, 5.464, 8.677], [0.414, 2.061, 12.779], [5.605, 2.487, 9.283], [2.67, 3.405, 12.186], [8.352, 6.4, 7.907], [6.032, 5.204, 6.791], [10.206, 9.215, 9.048], [9.298, 3.407, 23.013], [1.793, 10.268, 22.394], [9.642, 1.843, 20.882], [6.819, 1.206, 19.265], [4.005, 0.623, 17.898], [10.0, 3.646, 18.983], [3.235, 8.668, 22.843], [7.508, 4.16, 14.758], [2.243, 6.994, 18.836], [9.814, 6.758, 16.556], [9.877, 8.751, 24.657], [5.823, 3.832, 21.758], [1.823, 1.673, 24.319], [3.004, 1.631, 22.656], [8.73, 8.643, 19.479], [4.948, 5.836, 21.792], [8.598, 5.205, 19.319], [4.052, 3.45, 22.809], [8.61, 1.488, 22.808], [0.556, 0.098, 20.637], [5.114, 9.213, 19.919], [6.734, 4.824, 23.553], [5.85, 10.494, 21.65], [4.482, 1.314, 20.869], [9.689, 7.101, 22.772], [7.136, 7.814, 24.584], [5.86, 6.688, 23.632], [6.624, 8.296, 15.571], [9.804, 10.242, 22.518], [1.428, 3.623, 22.519], [1.904, 8.719, 24.473], [7.638, 4.57, 21.007], [7.395, 6.934, 19.462], [0.55, 6.994, 24.233], [1.647, 6.883, 22.534], [1.804, 1.785, 20.903], [5.833, 7.414, 20.668], [2.405, 5.118, 20.694], [1.816, 5.098, 24.542], [5.016, 1.964, 19.014], [4.778, 3.584, 17.613], [9.486, 10.475, 19.173], [6.574, 4.078, 16.701], [2.935, 8.16, 20.926], [8.643, 5.311, 22.774], [7.478, 8.948, 17.881], [0.962, 3.588, 20.482], [3.784, 8.162, 16.966], [1.126, 6.93, 20.459], [2.947, 5.244, 22.833], [0.435, 3.456, 24.213], [7.511, 9.134, 20.988], [8.306, 8.611, 23.179], [9.819, 1.491, 24.501], [3.326, 8.847, 18.928], [10.172, 5.332, 20.877], [6.768, 2.036, 22.052], [7.303, 10.404, 23.177], [3.534, 5.038, 18.66], [9.84, 5.282, 24.554], [8.957, 6.664, 14.675], [5.32, 8.459, 22.396], [7.333, 6.934, 22.18], [1.213, 7.468, 16.001], [3.865, 6.834, 23.894], [4.231, 0.092, 23.081], [4.918, 6.622, 18.943], [1.872, 10.285, 15.784], [8.709, 1.886, 18.972], [4.836, 3.814, 20.028], [5.636, 5.796, 16.214], [0.611, 10.341, 24.107], [6.657, 2.307, 14.01], [6.269, 7.217, 17.391], [9.689, 1.834, 17.195], [7.552, 3.629, 18.414], [2.083, 2.502, 16.021], [5.905, 8.584, 12.596], [7.974, 5.864, 17.247], [9.366, 4.753, 14.016], [1.994, 3.612, 18.667], [1.829, 10.024, 19.239], [6.431, 2.172, 15.97], [10.47, 8.563, 20.611], [0.6, 9.312, 14.826], [6.373, 6.939, 13.806], [7.796, 9.989, 16.046], [0.653, 3.186, 17.093], [0.343, 4.292, 11.324], [9.928, 6.829, 11.36], [9.893, 6.87, 18.669], [2.955, 5.589, 16.774], [3.539, 1.041, 15.861], [10.346, 4.771, 16.059]]}, "structure_after_r2SCAN": {"cell_angstrom": [10.5, 10.5, 30.0], "elements": "O O Si Si Si O O O Si O O Si O O Si O Si O Si Si O O O O O Si O Si O O O O Si O Si Si O O Si O O O O Si O O O O O O Si O O Si O O O O O O Si O Si O Si Si O O O Si Si O O O O O O O Hf O O Hf O Hf O Hf Hf O Hf O Hf Hf O O Hf O O O Hf O O O O O O Hf O O Hf O O Hf O O Hf O Hf O Hf O Hf Hf Hf O Hf O Hf O O O Hf O O O O O O O O O Hf O O Hf Zr Zr O O O O O Bi O O O O Zr Bi Bi Zr O O O O Bi O", "tags": "1110001110011001101110100001111000000010001001111010111100111110101110002211112111212211122112112221222112211121111121111221221112121211221111121111111111111111111111", "positions_angstrom": [[3.717, 1.388, 10.278], [9.409, 0.599, 11.052], [0.631, 5.972, 11.232], [5.177, 0.056, 7.081], [10.236, 8.836, 7.467], [8.065, 0.122, 8.78], [1.38, 6.206, 12.657], [1.979, 10.082, 10.588], [5.411, 10.317, 12.532], [1.141, 4.42, 7.861], [4.697, 5.555, 5.901], [1.076, 3.078, 11.585], [5.982, 0.651, 13.798], [2.021, 5.082, 5.496], [1.091, 3.98, 6.294], [3.082, 7.987, 11.845], [2.826, 6.869, 12.984], [6.965, 6.523, 7.044], [9.008, 9.969, 9.945], [4.768, 3.935, 9.427], [1.456, 6.305, 9.881], [5.476, 10.496, 8.644], [8.017, 6.699, 9.44], [4.266, 1.364, 6.682], [8.49, 2.088, 7.052], [3.159, 6.142, 6.026], [2.283, 10.496, 5.711], [5.242, 1.074, 9.832], [8.176, 2.388, 12.768], [1.221, 2.164, 10.279], [3.931, 5.706, 12.817], [9.384, 10.019, 6.671], [2.674, 8.983, 6.224], [4.204, 9.258, 6.802], [2.622, 1.268, 6.694], [8.585, 3.684, 6.708], [8.774, 4.814, 7.888], [2.877, 6.382, 7.614], [2.231, 0.996, 9.846], [6.706, 0.15, 6.475], [2.934, 7.616, 5.343], [1.292, 8.655, 7.056], [9.356, 0.268, 13.773], [8.154, 0.487, 7.202], [1.854, 2.555, 6.116], [8.221, 8.85, 10.815], [3.193, 4.362, 9.252], [3.767, 10.393, 12.586], [4.985, 4.252, 11.003], [9.471, 7.399, 7.274], [4.012, 4.173, 12.293], [7.084, 4.106, 6.117], [3.016, 7.457, 14.46], [9.378, 1.317, 12.539], [5.961, 0.601, 11.19], [9.22, 9.211, 16.062], [10.009, 3.853, 5.862], [5.543, 4.683, 8.264], [1.296, 9.442, 13.038], [7.543, 6.435, 12.074], [8.326, 7.242, 10.92], [4.733, 3.282, 13.4], [2.522, 9.51, 12.014], [2.164, 1.002, 8.254], [2.485, 7.459, 16.034], [2.068, 5.464, 8.677], [0.27, 2.207, 12.675], [5.594, 2.525, 9.241], [2.523, 3.571, 12.099], [8.352, 6.4, 7.907], [6.032, 5.204, 6.791], [10.206, 9.215, 9.048], [8.758, 4.004, 22.804], [1.252, 10.864, 22.185], [9.116, 2.452, 20.66], [6.322, 1.734, 19.152], [3.566, 1.063, 17.717], [9.49, 4.229, 18.759], [2.695, 9.265, 22.633], [7.149, 4.588, 14.538], [1.738, 7.623, 18.595], [9.385, 7.2, 16.424], [9.336, 9.348, 24.448], [5.298, 4.42, 21.584], [1.283, 2.269, 24.11], [2.464, 2.228, 22.447], [8.222, 9.204, 19.293], [4.401, 6.419, 21.596], [8.089, 5.764, 19.145], [3.512, 4.046, 22.599], [8.069, 2.085, 22.599], [0.033, 0.681, 20.432], [4.615, 9.745, 19.676], [6.193, 5.42, 23.344], [5.327, 11.064, 21.451], [3.932, 1.856, 20.659], [9.149, 7.698, 22.562], [6.595, 8.411, 24.375], [5.32, 7.284, 23.423], [6.231, 8.729, 15.411], [9.263, 10.839, 22.308], [0.887, 4.22, 22.31], [1.364, 9.316, 24.263], [7.088, 5.163, 20.809], [6.884, 7.5, 19.256], [0.009, 7.591, 24.023], [1.106, 7.48, 22.325], [1.261, 2.373, 20.712], [5.308, 7.973, 20.471], [1.872, 5.715, 20.466], [1.275, 5.695, 24.333], [4.531, 2.456, 18.835], [4.351, 3.994, 17.38], [8.957, 11.039, 18.978], [6.146, 4.535, 16.522], [2.407, 8.776, 20.701], [8.102, 5.908, 22.564], [6.98, 9.48, 17.688], [0.416, 4.161, 20.284], [3.459, 8.565, 16.796], [0.617, 7.528, 20.221], [2.406, 5.841, 22.624], [-0.105, 4.053, 24.004], [6.996, 9.712, 20.787], [7.765, 9.207, 22.97], [9.278, 2.088, 24.291], [2.817, 9.46, 18.702], [9.631, 5.91, 20.692], [6.214, 2.635, 21.878], [6.762, 11.001, 22.967], [3.066, 5.521, 18.561], [9.299, 5.878, 24.344], [8.491, 7.155, 14.515], [4.779, 9.056, 22.186], [6.788, 7.53, 21.974], [0.882, 7.879, 15.802], [3.324, 7.431, 23.685], [3.69, 0.688, 22.871], [4.432, 7.08, 18.797], [1.593, 10.72, 15.706], [8.202, 2.447, 18.764], [4.319, 4.332, 19.827], [5.236, 6.273, 16.052], [0.07, 10.938, 23.897], [6.509, 2.627, 13.922], [5.743, 7.762, 17.235], [9.213, 2.397, 17.003], [7.028, 4.171, 18.269], [1.601, 2.977, 15.83], [5.924, 8.815, 12.493], [7.55, 6.364, 17.07], [8.954, 5.291, 13.7], [1.506, 4.112, 18.508], [1.305, 10.62, 19.035], [6.233, 2.577, 15.872], [9.956, 9.149, 20.422], [0.338, 9.703, 14.761], [6.208, 7.225, 13.817], [7.467, 10.416, 15.837], [0.199, 3.729, 16.903], [0.206, 4.407, 11.21], [9.884, 6.94, 11.292], [9.425, 7.413, 18.513], [2.525, 5.991, 16.673], [3.138, 1.613, 15.697], [9.957, 5.3, 15.843]]}, "run_times": ["melt and quench of 2 cells with the learned potential PET-MAD, 64 runs (166 atoms): 2,964 to 5,564 s each on 4 vCPUs (AMD EPYC).", "r²SCAN relaxation, 128 runs (166 atoms): 110 to 725 s each on 16 vCPUs (AMD EPYC, Intel Xeon).", "HSE06 single point, 4 runs (166 atoms): 494 to 808 s each on 16 vCPUs (AMD EPYC, Intel Xeon)."]}